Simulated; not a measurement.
{"reaction": "[InMeCl2]2 → 2 InMeCl2", "what": "Splitting the dimer of dichloro(methyl)indium, in the gas", "ligands": {"Me": "methyl"}, "about": "Each species is calculated as one uncharged molecule in vacuum, in its lowest form found, whatever its form in a real solid, liquid or vapour. Molecules are chosen to fill series, and some have never been made.", "series": ["Splitting the dimer of MMeCl2, in the gas", "Splitting the dimer of InCl2Z, in the gas"], "method": {"program": "The DFT code, in Gaussian basis sets, with all electrons and scalar relativity (X2C).", "structures": "Shapes, conformers and spins were searched with the learned potential OrbMol-v2. The lowest few of each spin were then relaxed in PBE0-D3(BJ), which also gave the harmonic vibrations. That used x2c-TZVPPall on C and H, and the energies' basis on other atoms.", "energies": "Single points on those structures, each with a search for lower electronic states, in x2c-TZVPPall (quadruple zeta from K on) with added diffuse functions, and with no counterpoise correction. Open shells are unrestricted, and so is a singlet where that lowers it. Each species has the spin that is lowest in ωB97M-V, which is the main method. ωB97M(2) is a double hybrid.", "CCSD(T)": "On restricted Hartree–Fock orbitals, in x2c-TZVPPall, plus MP2's change on going to x2c-QZVPPall with added diffuse functions. Hf to Hg instead have cc-pwCVTZ-PP and cc-pwCVQZ-PP, with core potentials. The valence is correlated, with any shells just under it, and the rest is frozen. It isn't extrapolated to a complete basis.", "thermal_terms": "An ideal gas at 1 bar, of rigid rotors with PBE0-D3(BJ)'s unscaled harmonic vibrations. The entropy of modes under about 100 cm⁻¹ is damped by Grimme's formula. Only one conformer counts, so entropies and free energies of floppy molecules are rough. All the methods share these terms, and the spin–orbit shift.", "charges_and_bond_orders": "Intrinsic charges and spin populations come from the DFT code's own form of intrinsic atomic orbitals, and bond orders are Wiberg–Mayer indices in similar orbitals.", "spin_orbit_coupling": "Its shift is that of self-consistent two-component PBE0, in a triple-zeta basis with spin–orbit core potentials on heavy atoms. A light degenerate radical has its first-order lowering instead, and a free F, Cl or Br atom has its hydride's shift plus that lowering (an atom's from the DFT code's built-in PBE atom)."}, "check_against_measurements": "On 20 measured enthalpies of splitting dimers (halides of Li, Na, K, Al, Ga, In, Sn and Fe, and Al2Me6), ωB97M-V is off by a mean of 5 kJ/mol (3.1%), and passes the marks that were set beforehand. Its changes between like molecules are 14% off, and 28 of the 28 clear ones have the right sign. The other methods' mean errors are PBE0-D3(BJ) 3.7%, r²SCAN-D4 3.7%, ωB97M(2) 2.9%, CCSD(T) 1.5% on 12. CCSD(T)'s leaves out 2 cases with a free Cu atom or opposed spins, withheld by a rule made after this check showed that such values can be far off.", "check_of_the_search": "Of 139 random reactions that were searched again, with 2.5 times the effort and other random starts, 0 of 263 species and 2 of 32 saddles came out over 4 kJ/mol lower. The largest fall in a barrier was 41 kJ/mol (13%). The reaction enthalpies moved by a mean of 0.1 kJ/mol (0.04%). That leaves out 1 whose repeat hadn't ended.", "products_less_reactants": {"enthalpy_at_298_K_kJ_per_mol": {"ωB97M-V": 131.8, "PBE0-D3(BJ)": 127.8, "r²SCAN-D4": 132.8, "ωB97M(2)": 133.5, "CCSD(T)": 132.0}, "agreement": "The 5 values agree on its sign. They span 6 kJ/mol, or 4% of ωB97M-V's.", "its_parts_kJ_per_mol": {"ωB97M-V electronic energy": 137.4, "spin–orbit shift": -0.3, "PBE0-D3(BJ) zero-point energy": -3.7, "heating to 298 K": -1.6}, "PBE0-D3(BJ)_entropy_at_298_K_J_per_mol_K": 186, "ωB97M-V_Gibbs_energy_at_1_bar_kJ_per_mol": {"298 K": 76, "500 K": 36, "700 K": -3}, "D3(BJ)_dispersion's_part_of_PBE0's_value_kJ_per_mol": 19.6}, "ceilings_on_the_rate": {"method": "A rough ceiling, as no path was searched: the equilibrium constant, times the rate at which the two products would rejoin if every collision of hard spheres 5 Å across did so, and at most kT/h. A barrier to rejoining, a change of spin or the need to line up makes the real rate lower, perhaps by powers of ten. It's the forward rate alone, in the high-pressure limit, so a small molecule at a reactor's pressure can be far slower, and a surface far faster. The rates aren't checked against measurements, and an error of 10 kJ/mol changes one 8-fold at 300 °C. The methods share their entropies, whose error can be tenfold too, and isn't in the spread.", "200 °C": {"log10_of_the_rate_per_s": {"ωB97M-V": 4.7, "PBE0-D3(BJ)": 5.1, "r²SCAN-D4": 4.6, "ωB97M(2)": 4.5, "CCSD(T)": 4.7}, "spread_across_methods_in_powers_of_ten": 0.6, "in_ωB97M-V": {"set_by": "the products' parting", "ΔH_kJ_per_mol": 129, "log10_of_the_prefactor_of_exp(−ΔH/RT)_per_s": 18.9}}, "300 °C": {"log10_of_the_rate_per_s": {"ωB97M-V": 7.3, "PBE0-D3(BJ)": 7.6, "r²SCAN-D4": 7.2, "ωB97M(2)": 7.1, "CCSD(T)": 7.2}, "spread_across_methods_in_powers_of_ten": 0.5, "in_ωB97M-V": {"set_by": "the products' parting", "ΔH_kJ_per_mol": 127, "log10_of_the_prefactor_of_exp(−ΔH/RT)_per_s": 18.9}}, "400 °C": {"log10_of_the_rate_per_s": {"ωB97M-V": 9.1, "PBE0-D3(BJ)": 9.4, "r²SCAN-D4": 9.0, "ωB97M(2)": 8.9, "CCSD(T)": 9.0}, "spread_across_methods_in_powers_of_ten": 0.4, "in_ωB97M-V": {"set_by": "the products' parting", "ΔH_kJ_per_mol": 126, "log10_of_the_prefactor_of_exp(−ΔH/RT)_per_s": 18.8}}}, "species": [{"species": "[InMeCl2]2", "name": "dichloro(methyl)indium dimer", "formula": "C2H6Cl4In2", "spin": "singlet", "starts_relaxed": {"by the learned potential": 64, "by DFT, until clearly higher": 3}, "in_PBE0-D3(BJ)": {"bonds_to_the_centre": [{"ligand": "Me", "count": 2, "distances_Å": {"In–C": 2.123}, "bond_order": 0.89, "relaxed_force_constant_N_per_m": 209, "ligand's_intrinsic_charge_e": -0.23}, {"ligand": "Cl", "count": 1, "distances_Å": {"In–Cl": 2.319}, "bond_order": 0.89, "relaxed_force_constant_N_per_m": 207, "ligand's_intrinsic_charge_e": -0.38}, {"ligand": "Cl", "count": 2, "binds": "bridging", "distances_Å": {"In–Cl": [2.529, 2.551]}, "sum_of_those_bonds'_orders": 0.99, "ligand's_intrinsic_charge_e": -0.32}, {"ligand": "Cl", "count": 1, "distances_Å": {"In–Cl": 2.333}, "bond_order": 0.86, "relaxed_force_constant_N_per_m": 192, "ligand's_intrinsic_charge_e": -0.39}], "angles_degrees": {"C–In–Cl": [109, 134], "Cl–In–Cl": [87, 103, 104]}, "distance_between_the_centres_Å": 3.582, "bond_order_between_the_centres": 0.04, "centre's_charge_e": {"intrinsic": 0.94, "Bader": 1.48}, "dipole_moment_D": 1.49, "highest_filled_level_eV": -8.46, "orbital_gap_eV": 6.83, "zero_point_energy_kJ_per_mol": 201.9, "entropy_at_298_K_J_per_mol_K": 541, "strongest_harmonic_infrared_bands_[cm⁻¹,km/mol]": [[236, 119], [250, 49], [356, 88], [754, 87], [766, 55]], "atoms_Å": "In 0.000 0.000 0.000; C 0.023 -0.286 -2.103; H -0.583 -1.153 -2.358; H 1.058 -0.451 -2.396; H -0.372 0.600 -2.596; Cl -1.660 0.438 1.558; Cl 1.869 1.609 0.655; In 3.442 -0.354 0.924; C 4.563 -0.273 2.725; H 5.358 0.464 2.625; H 3.893 0.011 3.535; H 4.993 -1.252 2.925; Cl 1.394 -1.826 1.110; Cl 4.073 -0.733 -1.289"}}, {"species": "InMeCl2", "name": "dichloro(methyl)indium", "formula": "CH3Cl2In", "spin": "singlet", "starts_relaxed": {"by the learned potential": 24, "by DFT, until clearly higher": 3}, "in_PBE0-D3(BJ)": {"bonds_to_the_centre": [{"ligand": "Me", "count": 1, "distances_Å": {"In–C": 2.126}, "bond_order": 0.88, "relaxed_force_constant_N_per_m": 205, "ligand's_intrinsic_charge_e": -0.24}, {"ligand": "Cl", "count": 2, "distances_Å": {"In–Cl": 2.325}, "bond_order": 0.89, "relaxed_force_constant_N_per_m": 204, "ligand's_intrinsic_charge_e": -0.39}], "angles_degrees": {"C–In–Cl": [124, 125], "Cl–In–Cl": [111]}, "centre's_charge_e": {"intrinsic": 1.01, "Bader": 1.46}, "dipole_moment_D": 3.7, "highest_filled_level_eV": -8.54, "orbital_gap_eV": 6.8, "zero_point_energy_kJ_per_mol": 99.1, "entropy_at_298_K_J_per_mol_K": 363, "strongest_harmonic_infrared_bands_[cm⁻¹,km/mol]": [[353, 28], [365, 78], [527, 16], [731, 21], [758, 43]], "atoms_Å": "In 0.000 0.000 0.000; C -1.185 0.655 1.639; H -1.102 -0.058 2.456; H -2.222 0.727 1.313; H -0.840 1.638 1.954; Cl 0.570 1.342 -1.811; Cl 0.891 -2.136 -0.217"}}], "notes_on_the_results": {"remarks": ["The dimer is bridged by 2 Cl."]}, "run_times": ["search over shapes, conformers and spins, with the learned potential OrbMol-v2, 2 runs (7 to 14 atoms): 25 to 127 s each on 4 vCPUs (AMD EPYC).", "PBE0-D3(BJ) relaxations and vibrations, in the DFT code (14 atoms): 551 s on 8 vCPUs (AMD EPYC).", "single points in four functionals, with PBE0's charges and bond orders, in the DFT code (14 atoms): 217 s on 8 vCPUs (AMD EPYC).", "PBE0-D3(BJ) relaxations and vibrations, in the DFT code (7 atoms): 246 s on 4 vCPUs (AMD EPYC).", "single points in four functionals, with PBE0's charges and bond orders, in the DFT code (7 atoms): 68 s on 4 vCPUs (Intel Xeon).", "PBE0 single points without and with spin–orbit coupling, in the DFT code (14 atoms): 27 s on 8 vCPUs (AMD EPYC).", "CCSD(T) in a triple-zeta basis, and MP2 in a quadruple-zeta one, in the DFT code (14 atoms): 316 s on 32 vCPUs (AMD EPYC).", "PBE0 single points without and with spin–orbit coupling, in the DFT code (7 atoms): 9 s on 4 vCPUs (AMD EPYC).", "CCSD(T) in a triple-zeta basis, and MP2 in a quadruple-zeta one, in the DFT code (7 atoms): 39 s on 8 vCPUs (AMD EPYC)."]}